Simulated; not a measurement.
{"formula": "Ba2RhCuN", "space_group": "P4/mmm", "property": "optical response and colour of a metal", "method": {"name": "r²SCAN+rVV10", "program": "dft", "known_error": "In our tests on 21 metals, its reflectance near 633 nm missed the measured one by 4 percentage points in the median, but by 19 to 28 in copper, TiN and AuAl₂, and in an earlier test by 38 in VN."}, "notes": ["The spectrum is that of independent particles, without local fields or spin–orbit coupling. The free electrons' damping isn't calculated, but taken as 0.1 eV. The transitions between bands are smeared by 0.1 eV, and their lifetimes, which would smooth peaks and dips, are left out.", "A reflectance is a flat surface's at normal incidence, and the colour is that of its mirror reflection in daylight. They and ε are means over polarisations. The film is free-standing and has that mean ε, and the sunlight is AM1.5G. The sphere is far smaller than the wavelength, and a value for a range is a mean over photon energy.", "r²SCAN+rVV10 puts the filled d bands of Cu too high, so any transitions from them begin too low, in a true metal by some tenths of an eV.", "The lowest plasmon is taken as the first energy at which ε₁ rises through zero with an ε₂ under 2, or under 5 if that zero is sharp. The strongest peak of energy loss can lie far higher."], "structure": {"cell": {"a": 5.654, "c": 3.78}, "sites": [["Ba", "2e", 0, 0.5, 0.5], ["Rh", "1a", 0, 0, 0], ["Cu", "1c", 0.5, 0.5, 0], ["N", "1b", 0, 0, 0.5]], "relaxed_in": "r²SCAN+rVV10", "starting_structure": "a calculated one from the Alexandria database"}, "values": {"unscreened_plasma_energy_of_free_electrons_eV": 4.1, "least_unscreened_plasma_energy_over_polarisations_eV": 3.05, "polarisation_of_plasmon_and_onset": "along c", "lowest_plasmon_eV": 7.47, "interband_onset_eV": 0.49, "reflectance_percent": {"450 nm": 48, "550 nm": 47, "633 nm": 48, "650 nm": 48}, "permittivity_at_633_nm": {"ε1": 1.8, "ε2": 13}, "interband_ε2": {"0.5 eV": 2.5, "0.75 eV": 7.4, "1 eV": 9.5, "1.25 eV": 18, "1.5 eV": 13, "2 eV": 13, "3 eV": 7.4, "5 eV": 3.7}, "colour_CIELAB": {"L*": 75, "a*": 0, "b*": 0, "C*": 0}, "sunlight_absorbed_by_an_opaque_piece_percent": 52, "daylight_through_a_10_nm_film_percent": 36, "width_of_hyperbolic_range_eV": 0.0, "absorption_of_a_small_sphere_in_water_um2_per_um3": {"400 to 700 nm": 23, "700 to 1350 nm": 6.0}, "mean_interband_ε2_from_800_to_2500_nm": 11}, "ground_state": {"method": "r²SCAN+rVV10", "program": "dft", "energy_above_hull_meV_per_atom": 60, "magnetic_order": "none"}, "notes_on_the_results": {"notes": ["The free electrons' plasma energy is 4.10 eV (3.0 across c and 5.6 along c). The plasmon is given for light polarised along c, where the crystal conducts best. That polarisation's ε₁ first rises through zero at 1.12 eV, but with an ε₂ of 25 that is too damped to count as a plasmon. The lowest zero that is sharp, or has little loss, is the plasmon at 7.47 eV. By axis, the lowest plasmons are: none under 8 eV (a zero at 0.77 eV is too damped) across c and 7.47 eV (a zero at 1.12 eV is too damped) along c.", "Up to 8 eV, the mean ε₂ of the transitions between bands has a local peak of 18 at 1.3 eV. For light polarised along c, the ε₂ of the transitions between bands first reaches 1 at 0.49 eV. A clear window, in which it stays under 1 just above the plasmon, is looked for only where the plasmon lies under 5 eV.", "At 633 nm, by axis, ε is 6.8 + 13i across c and −8.0 + 13i along c. Depending on the polarisation, it reflects 41% across c and 62% along c, a contrast of 20 points by the unrounded values.", "Between 0.5 and 5 eV, a small sphere of it in water absorbs with its most prominent peak at 0.71 eV, where its cross-section for each volume is 12 μm² per μm³ and ε is −3.5 + 4.5i for the polarisation that absorbs most. By 5 eV that cross-section has risen further, to 76. The sphere's plasmon needs ε₁ near −3.5 and a small ε₂.", "From 1.17 eV to 2.76 eV, ε₁ is negative for one polarisation and positive for another, and that is the widest of several such stretches. But to count as hyperbolic it has to be larger in size than ε₂ in both, and no such range is 0.05 eV wide. Within that stretch it comes nearest at 1.60 eV, where ε is 9.1 + 10i across c and −15 + 17i along c."]}, "run_times": {"this_property": ["r²SCAN+rVV10 single point with independent-particle optics (5 atoms, 504 k-points, 252-point k-mesh for the optics, 83 bands, k·p interpolation between the k-points): 41 s on 4 vCPUs (AMD EPYC)."]}}